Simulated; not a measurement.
{"formula": "C4H7N2O3PZn", "space_group": "P2_12_12_1", "property": "spin–orbit splittings at the band edges", "method": {"name": "r²SCAN with spin–orbit coupling", "program": "dft", "known_error": "In our tests on 11 semiconductors with no atom heavier than tellurium, r²SCAN's split-off energies were typically 5% under the measured ones (in Carrier and Wei, arXiv:cond-mat/0403409), while its gaps are usually too narrow, and its spin splittings have had only one test against measurement (Sakano et al., arXiv:1205.3005)."}, "notes": ["The bands, and so the gap, were made self-consistent with spin–orbit coupling, with no atom moved.", "Coordinates of k are in the reciprocal axes of the conventional cell.", "The remaining notes are on the crystal's structure and ground state.", "The gap in r²SCAN+rVV10 is typically 20 to 30% too narrow, by our tests."], "values": {"r²SCAN_gap_without_the_coupling_eV": 5.13, "r²SCAN_gap_with_the_coupling_eV": 5.13, "valence_top_at": "near k = (0.4, 0, 0)", "conduction_bottom_at": "near k = (0.42, 0, 0)", "valence_spin_splitting_meV": 0, "conduction_spin_splitting_meV": 0}, "structure": {"cell": {"a": 5.16, "b": 9.601, "c": 14.246}, "sites": [["Zn", "4a", 0.0404, 0.1113, 0.0781], ["C", "4a", 0.0056, 0.8148, 0.147], ["C", "4a", 0.0435, 0.5602, 0.1783], ["C", "4a", 0.1346, 0.1462, 0.5734], ["C", "4a", 0.1396, 0.285, 0.5946], ["P", "4a", 0.0361, 0.2283, 0.8694], ["O", "4a", 0.0919, 0.1176, 0.9435], ["O", "4a", 0.1834, 0.3645, 0.8849], ["O", "4a", 0.252, 0.7557, 0.6466], ["N", "4a", 0.131, 0.6928, 0.1411], ["N", "4a", 0.1425, 0.9152, 0.1064], ["H", "4a", -0.013, 0.0852, 0.5392], ["H", "4a", 0.0193, 0.4846, 0.122], ["H", "4a", 0.007, 0.3696, 0.5811], ["H", "4a", 0.1399, 0.0765, 0.2856], ["H", "4a", 0.1246, 0.1688, 0.7849], ["H", "4a", 0.1791, 0.326, 0.3186], ["H", "4a", 0.1867, 0.5223, 0.2283]], "relaxed_in": "r²SCAN+rVV10", "starting_structure": "a measured one from the Crystallography Open Database"}, "ground_state": {"method": "r²SCAN+rVV10", "program": "dft", "energy_above_hull_meV_per_atom": 167, "magnetic_order": "none"}, "notes_on_the_results": {"notes": ["Without the coupling, neither edge is a threefold level that lies clear of the other bands, so no split-off energy is given.", "Spins at the valence edge: the band's two branches lie within 1 meV of each other. The edge lies 0.127 Å⁻¹ from the zone-boundary point k = (0.5, 0, 0), where time reversal makes them meet, and 32 meV higher than the band there. That is more than the splitting, so the edge has been moved by something else, and no linear coefficient describes it.", "Spins at the conduction edge: the band's two branches lie within 1 meV of each other. The edge lies 0.101 Å⁻¹ from the zone-boundary point k = (0.5, 0, 0), where time reversal makes them meet, and 15 meV lower than the band there. That is more than the splitting, so the edge has been moved by something else, and no linear coefficient describes it."]}, "run_times": {"this_property": ["r²SCAN single point, 2 runs (72 atoms): 9 s (16 k-points) and 27 s (60 k-points) on 16 vCPUs (AMD EPYC).", "r²SCAN single point with band energies, 3 runs (72 atoms, 16 k-points): from 17 s (bands at 7 k-points) to 43 s (bands at 26 k-points) on 16 vCPUs (AMD EPYC), summing to 1.7 min.", "r²SCAN+SOC single point with band energies (72 atoms, 16 k-points, with a search for the band edges over many further k-points): 5.4 min on 16 vCPUs (AMD EPYC).", "Together these used 2.0 vCPU-hours."]}}